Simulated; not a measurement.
{"material": "amorphous SiO₂/largely crystalline HfO₂ with an oxide layer of 75% B and 25% Ce", "family": "dipole layers between amorphous silica and largely crystalline hafnia", "design": {"dopant": "B", "codopant": "Ce", "share": 25}, "added_cations_1e14_per_cm2": {"B": 5.44, "Ce": 1.81}, "method": "Learned potentials made this structure. NEP89 quenched the two films, and PET-MAD relaxed them, and then, with every mass set to 25 u, melted the middle of the stack at 5000 K, held it at 3200 K for 4.5 ps, cooled it to 1400 K in 9 ps and then to 100 K, and relaxed it. r²SCAN at 500 eV (PAW, Γ point, dipole correction) then relaxed it for up to 12 steps, towards 0.12 eV/Å. Atoms tagged 0 stayed where the potentials put them, and those tagged 2 moved as one body. The undoped stacks' and crystalline oxides' values were calculated beforehand in the DFT code, with the same PAW files. A threshold shift is the vacuum step of a blank, which is the same stack with a layer of HfO₂, less this stack's.", "check_against_measurements": "This method missed its check: for six elements, differences between mean shifts were 0.32 V off, where 0.25 was allowed and predicting no change gives 0.44. That supports a large change's direction, and not its size. The other quantities are unchecked. No measured shift was compared for B. No measured shift was compared for Ce.", "limits": "There is no silicon channel, gate metal or fixed charge, and the layer was put at the interface by hand. The potentials have no explicit long-range electrostatics. PET-MAD's energies favour large dipoles more than r²SCAN's do, so it probably exaggerates differences between layers. The slab's free faces can set its gap. The melt's height is fixed by an assumed volume for each oxide, which the added thickness mostly repeats.", "note": "This is one small glass. Its step scatters from glass to glass by 0.6 to 1.2 V, depending on the layer, so only the mean of many is a prediction. A state's shares are as the DFT code divides it among the atoms, and another division would give other shares.", "zero_of_the_shifts": "The blank only adds HfO₂ to HfO₂, which should shift nothing, yet its vacuum step lies 0.26 ± 0.05 V from that of the stack with no layer, for an unknown cause. So the zero of these shifts is unsure by about that much, and those from the blank were mostly more negative than the measured ones.", "threshold_shift_of_all_cells_V": {"mean": -0.508, "standard_error": 0.073, "cells": 122, "mean_from_the_stack_with_no_layer": -0.241}, "r2SCAN": {"vacuum_step_hafnia_less_silica_eV": -1.71, "slab_gap_eV": 1.087, "highest_filled_state_shares": {"Si": 0.0, "O": 0.94, "Hf": 0.05, "B": 0.0, "Ce": 0.0}, "lowest_empty_state_shares": {"Si": 0.0, "O": 0.04, "Hf": 0.0, "B": 0.0, "Ce": 0.96}, "threshold_shift_V": 0.17, "largest_force_left_eV_per_angstrom": 0.115, "dopants": {"B": {"effective_coordination_number": 2.99, "oxygen_bond_angstrom": 1.375, "share_of_its_oxygens_on_Si": 0.44, "share_of_its_oxygens_on_Hf": 0.5}, "Ce": {"effective_coordination_number": 5.05, "oxygen_bond_angstrom": 2.251, "share_of_its_oxygens_on_Si": 0.4, "share_of_its_oxygens_on_Hf": 0.9}}, "Si_O_Si_bridges": 37, "oxygens_on_one_Si": 22, "O_O_bonds": 0}, "structure_from_the_learned_potentials": {"cell_angstrom": [10.5, 10.5, 30.0], "elements": "Si O Si O O O O Si Si Si O Si Si O O O O O Si O O O Si Si O O Si O O Si Si O Si O O O O O Si O O Si O O O O O Si Si O O O O Si Si O O O O O O Si Si O O O O Si O Si O O O Hf Hf O Hf Hf O Hf Hf O O O O O O O O O Hf Hf Hf O O O O O O O Hf Hf Hf Hf O O O O Hf O O O Hf O O Hf O O O O O Hf O O O O O Hf O O O O Hf O Hf Hf Hf Hf O O O O O Hf O B O O O O O O O B O B B Ce O Ce B O B O O", "tags": "111110010000110110011101010101100001001110000101001011000001110010111011222111211211211111222111121211121212111112122212112122121112111112111221111111111111111111111", "positions_angstrom": [[6.597, 6.002, 10.166], [6.014, 5.912, 13.521], [2.253, 1.293, 14.659], [1.801, 8.106, 11.358], [7.292, 0.121, 10.279], [4.228, 0.771, 6.409], [3.615, 0.023, 8.764], [0.181, 5.186, 10.074], [8.544, 1.323, 6.525], [1.654, 8.799, 7.029], [7.317, 7.693, 6.506], [6.32, 3.353, 6.561], [5.634, 7.87, 17.347], [6.717, 4.375, 10.191], [10.498, 6.438, 8.95], [0.606, 6.043, 11.383], [9.472, 4.246, 10.611], [3.289, 8.769, 6.86], [4.272, 9.977, 7.379], [7.203, 6.834, 11.44], [0.1, 2.064, 11.853], [4.38, 8.74, 16.825], [1.027, 1.058, 6.24], [5.697, 3.25, 9.574], [3.034, 5.487, 8.426], [5.628, 1.991, 10.549], [7.544, 6.204, 7.149], [3.096, 0.802, 13.385], [8.376, 9.32, 8.389], [6.826, 1.248, 11.321], [9.374, 3.14, 11.811], [3.107, 3.1, 7.535], [0.102, 6.146, 7.37], [7.594, 2.522, 5.976], [7.888, 10.376, 6.109], [8.05, 2.258, 11.586], [9.104, 5.886, 6.842], [1.35, 9.315, 8.571], [0.47, 0.613, 11.275], [9.852, 0.139, 10.217], [1.234, 4.06, 9.474], [2.081, 4.222, 8.07], [1.308, 1.248, 7.846], [0.946, 4.78, 7.063], [2.177, 1.953, 5.462], [9.39, 3.858, 13.252], [8.712, 1.345, 8.169], [6.838, 7.174, 13.003], [7.343, 9.203, 7.109], [6.665, 4.953, 6.568], [1.302, 7.954, 13.578], [1.139, 9.95, 5.982], [6.086, 8.575, 13.544], [3.794, 5.491, 9.852], [8.544, 0.18, 9.293], [5.803, 9.532, 7.501], [6.145, 2.661, 8.04], [0.892, 7.412, 6.721], [7.179, 6.339, 8.728], [6.71, 8.535, 18.359], [2.114, 0.06, 15.759], [7.195, 0.641, 16.028], [2.012, 0.276, 8.957], [4.918, 3.121, 5.724], [2.891, 5.985, 11.08], [10.025, 1.533, 5.88], [1.846, 0.784, 10.45], [5.978, 4.592, 14.443], [4.256, 3.933, 9.874], [3.613, 2.255, 6.235], [5.06, 6.463, 9.998], [7.171, 1.021, 17.636], [2.043, 9.542, 22.689], [9.05, 7.87, 23.819], [0.31, 5.434, 22.211], [2.388, 10.008, 18.977], [9.103, 2.507, 21.611], [7.78, 5.59, 16.986], [9.059, 4.444, 22.716], [10.426, 0.221, 15.976], [5.623, 8.037, 20.271], [7.3, 6.625, 23.947], [3.615, 6.046, 20.254], [7.26, 1.044, 21.459], [5.548, 1.478, 23.393], [8.854, 3.746, 17.544], [0.298, 8.874, 20.427], [4.853, 4.605, 15.592], [5.271, 10.041, 19.514], [5.762, 2.032, 19.662], [3.791, 0.143, 23.226], [7.292, 0.142, 23.238], [5.547, 7.879, 23.813], [4.062, 1.949, 17.659], [3.813, 3.55, 21.196], [3.391, 5.123, 18.072], [1.895, 2.171, 19.401], [3.802, 9.065, 24.529], [0.672, 9.965, 12.405], [9.05, 1.474, 23.409], [0.144, 0.139, 19.339], [2.382, 8.96, 17.084], [3.875, 0.904, 19.304], [3.81, 5.437, 22.209], [0.355, 1.558, 17.711], [2.049, 1.478, 23.391], [7.31, 6.358, 20.35], [2.039, 6.971, 22.012], [4.932, 1.621, 13.74], [3.729, 1.12, 21.366], [0.306, 6.2, 20.162], [10.269, 9.1, 14.935], [2.035, 2.604, 21.614], [5.56, 4.451, 22.706], [8.942, 9.654, 19.053], [0.289, 0.14, 23.236], [5.54, 6.97, 22.007], [3.8, 6.623, 23.95], [5.638, 3.4, 13.406], [0.296, 9.06, 24.538], [3.807, 8.628, 20.856], [7.229, 0.053, 19.551], [7.289, 9.063, 24.538], [2.092, 7.4, 18.378], [2.059, 4.448, 22.708], [0.3, 6.619, 23.956], [7.387, 3.587, 20.919], [7.315, 5.435, 22.209], [0.288, 3.557, 21.177], [4.92, 6.913, 18.573], [9.07, 6.72, 18.181], [5.549, 9.543, 22.677], [3.654, 3.602, 16.778], [7.358, 8.92, 20.815], [7.398, 2.988, 18.751], [8.914, 7.689, 20.025], [5.568, 2.59, 21.643], [2.046, 7.874, 23.818], [6.221, 0.641, 12.655], [8.889, 1.711, 19.666], [0.326, 1.011, 21.364], [9.053, 6.967, 22.011], [9.044, 9.538, 22.692], [2.083, 7.996, 20.29], [8.661, 1.26, 15.59], [0.764, 8.183, 14.811], [8.064, 7.693, 14.022], [6.431, 6.93, 16.334], [1.391, 7.607, 15.902], [7.427, 4.455, 15.239], [5.878, 1.296, 15.407], [1.534, 3.551, 17.344], [0.405, 9.573, 17.523], [1.229, 8.714, 12.445], [9.909, 5.468, 16.02], [7.171, 8.712, 14.419], [3.958, 5.962, 18.929], [9.59, 3.49, 15.302], [0.683, 1.748, 14.72], [0.584, 5.863, 17.836], [1.273, 2.468, 18.165], [3.188, 2.552, 15.084], [1.784, 6.734, 11.305], [6.475, 4.564, 18.077], [7.308, 9.587, 15.473]]}, "structure_after_r2SCAN": {"cell_angstrom": [10.5, 10.5, 30.0], "elements": "Si O Si O O O O Si Si Si O Si Si O O O O O Si O O O Si Si O O Si O O Si Si O Si O O O O O Si O O Si O O O O O Si Si O O O O Si Si O O O O O O Si Si O O O O Si O Si O O O Hf Hf O Hf Hf O Hf Hf O O O O O O O O O Hf Hf Hf O O O O O O O Hf Hf Hf Hf O O O O Hf O O O Hf O O Hf O O O O O Hf O O O O O Hf O O O O Hf O Hf Hf Hf Hf O O O O O Hf O B O O O O O O O B O B B Ce O Ce B O B O O", "tags": "111110010000110110011101010101100001001110000101001011000001110010111011222111211211211111222111121211121212111112122212112122121112111112111221111111111111111111111", "positions_angstrom": [[6.594, 5.964, 10.164], [5.759, 5.736, 13.537], [1.973, 1.116, 14.735], [1.765, 8.083, 11.367], [7.299, 0.126, 10.292], [4.228, 0.771, 6.409], [3.615, 0.023, 8.764], [0.16, 5.163, 10.073], [8.544, 1.323, 6.525], [1.654, 8.799, 7.029], [7.317, 7.693, 6.506], [6.32, 3.353, 6.561], [5.316, 7.654, 17.429], [6.718, 4.341, 10.167], [10.498, 6.438, 8.95], [0.596, 6.005, 11.383], [9.457, 4.211, 10.632], [3.289, 8.769, 6.86], [4.272, 9.977, 7.379], [7.139, 6.693, 11.534], [0.051, 2.034, 11.874], [4.079, 8.544, 16.906], [1.027, 1.058, 6.24], [5.682, 3.231, 9.56], [3.034, 5.487, 8.426], [5.599, 1.97, 10.53], [7.544, 6.204, 7.149], [2.857, 0.594, 13.492], [8.376, 9.32, 8.389], [6.765, 1.22, 11.337], [9.324, 3.108, 11.838], [3.107, 3.1, 7.535], [0.102, 6.146, 7.37], [7.594, 2.522, 5.976], [7.888, 10.376, 6.109], [7.972, 2.244, 11.667], [9.104, 5.886, 6.842], [1.35, 9.315, 8.571], [0.446, 0.59, 11.28], [9.854, 0.13, 10.199], [1.22, 4.05, 9.467], [2.081, 4.222, 8.07], [1.308, 1.248, 7.846], [0.946, 4.78, 7.063], [2.177, 1.953, 5.462], [9.306, 3.814, 13.295], [8.712, 1.345, 8.169], [6.675, 6.971, 13.082], [7.343, 9.203, 7.109], [6.665, 4.953, 6.568], [1.135, 7.871, 13.55], [1.139, 9.95, 5.982], [5.979, 8.418, 13.572], [3.788, 5.483, 9.851], [8.544, 0.18, 9.293], [5.803, 9.532, 7.501], [6.145, 2.661, 8.04], [0.892, 7.412, 6.721], [7.179, 6.339, 8.728], [6.39, 8.307, 18.457], [1.821, -0.093, 15.865], [6.923, 0.411, 16.084], [2.012, 0.276, 8.957], [4.918, 3.121, 5.724], [2.88, 5.981, 11.069], [10.025, 1.533, 5.88], [1.827, 0.771, 10.461], [5.684, 4.428, 14.495], [4.248, 3.925, 9.87], [3.613, 2.255, 6.235], [5.064, 6.437, 9.997], [6.859, 0.79, 17.684], [1.716, 9.295, 22.754], [8.722, 7.624, 23.884], [-0.017, 5.187, 22.276], [2.058, 9.797, 19.056], [8.77, 2.264, 21.685], [7.494, 5.385, 17.046], [8.732, 4.197, 22.781], [10.125, 0.016, 16.02], [5.282, 7.823, 20.356], [6.973, 6.378, 24.012], [3.266, 5.814, 20.307], [6.936, 0.826, 21.534], [5.22, 1.231, 23.458], [8.502, 3.487, 17.536], [-0.042, 8.62, 20.491], [4.583, 4.446, 15.669], [4.923, 9.821, 19.586], [5.454, 1.8, 19.719], [3.463, -0.104, 23.291], [6.964, -0.105, 23.303], [5.22, 7.632, 23.878], [3.771, 1.797, 17.73], [3.49, 3.314, 21.26], [3.018, 4.956, 18.098], [1.586, 1.958, 19.471], [3.475, 8.818, 24.594], [0.584, 9.918, 12.394], [8.723, 1.227, 23.474], [-0.183, -0.102, 19.399], [2.07, 8.753, 17.142], [3.554, 0.708, 19.361], [3.483, 5.19, 22.274], [0.045, 1.33, 17.789], [1.722, 1.231, 23.456], [6.976, 6.143, 20.432], [1.711, 6.725, 22.077], [4.71, 1.386, 13.739], [3.412, 0.891, 21.428], [0.036, 5.904, 20.216], [10.046, 8.952, 14.898], [1.709, 2.363, 21.689], [5.233, 4.204, 22.771], [8.607, 9.439, 19.138], [-0.038, -0.107, 23.301], [5.213, 6.724, 22.072], [3.472, 6.376, 24.015], [5.326, 3.207, 13.5], [-0.032, 8.813, 24.603], [3.476, 8.408, 20.967], [6.882, -0.158, 19.613], [6.962, 8.816, 24.603], [1.756, 7.2, 18.437], [1.732, 4.201, 22.773], [-0.027, 6.373, 24.021], [7.058, 3.367, 20.99], [6.988, 5.188, 22.274], [-0.04, 3.312, 21.252], [4.574, 6.709, 18.644], [8.758, 6.468, 18.295], [5.221, 9.296, 22.742], [3.346, 3.423, 16.819], [7.012, 8.716, 20.898], [7.082, 2.772, 18.815], [8.543, 7.495, 20.104], [5.246, 2.347, 21.717], [1.719, 7.627, 23.883], [6.098, 0.579, 12.632], [8.56, 1.513, 19.726], [-0.003, 0.763, 21.425], [8.725, 6.72, 22.076], [8.716, 9.291, 22.757], [1.768, 7.782, 20.367], [8.363, 1.079, 15.63], [0.568, 8.058, 14.776], [7.841, 7.382, 14.214], [6.127, 6.721, 16.42], [1.171, 7.465, 15.865], [7.154, 4.279, 15.257], [5.598, 1.012, 15.423], [1.207, 3.336, 17.432], [0.07, 9.341, 17.561], [1.135, 8.664, 12.434], [9.653, 5.244, 16.168], [6.996, 8.468, 14.536], [3.601, 5.767, 18.98], [9.292, 3.306, 15.319], [0.389, 1.552, 14.76], [0.292, 5.595, 18.002], [0.956, 2.243, 18.239], [2.864, 2.402, 15.152], [1.764, 6.715, 11.3], [6.204, 4.393, 18.179], [7.118, 9.344, 15.594]]}, "run_times": ["melt and quench of 2 cells with the learned potential PET-MAD, 64 runs (165 atoms): 2,127 to 4,550 s each on 4 vCPUs (AMD EPYC, Intel Xeon).", "r²SCAN relaxation, 126 runs (165 atoms): 375 to 9,217 s each on 16 vCPUs (AMD EPYC, Intel Xeon).", "HSE06 single point, 3 runs (165 atoms): 893 to 955 s each on 16 vCPUs (Intel Xeon).", "r²SCAN relaxation, with no result as it passed its time limit: 21,604 s on 16 vCPUs (Intel Xeon)."]}